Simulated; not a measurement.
{"formula": "NaCa2CrCl8", "space_group": "P2/m", "property": "band gap", "method": {"name": "HSE06, without phonons or spin–orbit coupling", "program": "dft", "known_error": "In our tests on 44 magnetic insulators of 3d metals, HSE06 missed the measured gap, mostly an edge of absorption, by 0.7 eV on average, and was usually too wide."}, "notes": ["Whether the gap is direct is judged in the zone of the magnetic cell, which is twice as large as the crystal's primitive cell and folds its bands.", "Excitations within a partly filled d shell can absorb light far below this gap.", "The remaining notes are on the crystal's structure and ground state.", "r²SCAN+U+rVV10 can choose the wrong magnetic order, or give one to a crystal that really has none."], "values": {"band_gap_eV": 3.78, "gap_type": "direct", "least_direct_gap_eV": 3.78, "sizes_of_the_largest_moments_within_atomic_spheres_μB": {"Cr": 2.77}}, "structure": {"cell": {"a": 5.935, "b": 8.054, "c": 6.205, "beta": 90.23}, "sites": [["Na", "1a", 0, 0, 0], ["Ca", "2l", 0.5, 0.2514, 0.5], ["Cr", "1b", 0, 0.5, 0], ["Cl", "2m", 0.2629, 0, 0.3406], ["Cl", "2n", 0.2335, 0.5, 0.3176], ["Cl", "4o", 0.2249, 0.2881, 0.8516]], "relaxed_in": "r²SCAN+U+rVV10 (U = 1 eV on Cr)", "starting_structure": "a calculated one from the Alexandria database"}, "ground_state": {"method": "r²SCAN+U+rVV10", "program": "dft", "energy_above_hull_meV_per_atom": 54, "band_gap_eV": 2.61, "magnetic_order": "antiferromagnetic"}, "run_times": {"this_property": ["HSE06 single point with band energies (24 atoms, 18 k-points, bands at 8 k-points, spin-polarised): 90 s on 32 vCPUs (Intel Xeon)."]}}